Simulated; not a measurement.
{"formula": "Zr6Ru7Al16", "space_group": "Fm-3m", "property": "electric field gradients and quadrupole couplings", "method": {"name": "r²SCAN", "program": "dft", "known_error": "In our tests on 74 crystals, none a known magnet or with a U, 83 quadrupole couplings lay typically 10% from the measured ones, but small ones can be far off, and in four salts with nearly degenerate d orbitals Fe's Mössbauer splittings were mostly 1.6 to 3 times too large."}, "notes": ["The gradients are for atoms at rest. Vzz is the tensor's principal value of largest size. A coupling is the size of eQVzz/h, for the isotope's tabulated quadrupole moment Q (Stone, IAEA, INDC(NDS)-0833, 2021). A site's number counts its element's sites in the structure's order."], "caution": "Some of these results are doubtful; see the notes after them.", "structure": {"cell": {"a": 12.293}, "sites": [["Zr", "24e", 0.2943, 0, 0], ["Ru", "4a", 0, 0, 0], ["Ru", "24d", 0, 0.25, 0.25], ["Al", "32f", 0.1194, 0.1194, 0.1194], ["Al", "32f", 0.3353, 0.3353, 0.3353]], "relaxed_in": "r²SCAN", "starting_structure": "a calculated one from the Materials Project"}, "values": {"sites": {"Zr": {"Vzz_1e21_V_per_m2": 10.3, "asymmetry": 0.0, "isotope": "91Zr", "quadrupole_coupling_size_MHz": 43.7, "highest_NQR_line_MHz": 13.1}, "Ru1": {"Vzz_1e21_V_per_m2": 0.29, "asymmetry": 0.0, "isotope": "101Ru", "quadrupole_coupling_size_MHz": 3.18, "highest_NQR_line_MHz": 0.953}, "Ru2": {"Vzz_1e21_V_per_m2": -3.23, "asymmetry": 0.1, "isotope": "101Ru", "quadrupole_coupling_size_MHz": 35.9, "highest_NQR_line_MHz": 10.8}, "Al1": {"Vzz_1e21_V_per_m2": 0.2, "asymmetry": 0.72, "Vzz_axis": "at 15° to its shortest bond (to Ru)", "isotope": "27Al", "quadrupole_coupling_size_MHz": 0.705, "highest_NQR_line_MHz": 0.195}, "Al2": {"Vzz_1e21_V_per_m2": 2.69, "asymmetry": 0.0, "Vzz_axis": "along ⟨111⟩", "isotope": "27Al", "quadrupole_coupling_size_MHz": 9.55, "highest_NQR_line_MHz": 2.86}}}, "ground_state": {"method": "r²SCAN", "program": "dft", "energy_above_hull_meV_per_atom": 23, "magnetic_order": "antiferromagnetic"}, "notes_on_the_results": {"notes": ["By Löwdin's projections, Al1's p orbital along the axis of Vzz holds 0.71 electrons, and the two across it 0.77 each on average; Al2's p orbital along the axis of Vzz holds 0.73 electrons, and the two across it 0.77 each on average. These counts move charge from anions to cations, so they compare only between sites with like neighbours, and to about 0.03 electron. In our tests an imbalance of under 0.2 electron followed the gradient poorly.", "At Zr, Ru1 and Ru2, a coarser mesh of k-points may change the gradient by up to a quarter, or by 0.04 × 10²¹ V/m² where it is small.", "The gradients are those of the magnetic state, whose order, uneven filling of the orbitals or slight distortion can give a site a gradient or an asymmetry that the structure's symmetry forbids. Where it makes a site's atoms differ, the largest is given. Vzz runs from +9.5 to +10.3 at Zr and from −3.23 to −2.81 at Ru2. An NQR line leaves out the hyperfine field of that order, which would split it.", "The remaining notes are on the crystal's structure and ground state.", "Only some starts reach its moments, and DFT often gives such a metal moments that the real one lacks, so this one's may not be real.", "In its magnetic order, a distortion strains the crystal by up to 0.4% and shifts atoms by up to 0.03 Å, which is averaged out in the structure that is given."]}, "run_times": {"this_property": ["r²SCAN single point with electric field gradients, 2 runs (58 atoms, spin-polarised): 1.7 min (108 k-points) and 2.4 min (64 k-points) on 16 vCPUs.", "r²SCAN single point (58 atoms, 108 k-points, spin-polarised): 2.3 min on 16 vCPUs (AMD EPYC).", "Together these used 1.7 vCPU-hours."]}}